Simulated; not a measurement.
{"formula": "V3B4", "space_group": "Immm", "property": "thermal expansion", "method": {"name": "the quasi-harmonic approximation to first order (Grüneisen's relation), by finite displacements in r²SCAN", "program": "The DFT code for the forces and stresses, with our own scripts for the phonons and their sums", "known_error": "In our test of r²SCAN on 24 metals, mostly elements, the mean coefficient near 300 K was typically 10% from the measured one, and nine in ten were within 27%, while along an axis r²SCAN and PBEsol differed by up to 7 × 10⁻⁶/K in seven metals, and by 17 in a layered one."}, "notes": ["The phonons are frozen waves at 4 special wavevectors, in supercells of up to 14 atoms, with the crystal pulled and pushed by up to 0.8%.", "The modes and the stiffness are kept as at 0 K, so above 300 K a real crystal's coefficient usually rises further than these do.", "The full quasi-harmonic approximation, which lets the crystal soften as it swells and here, as a simplification, takes each frequency as a straight line in the strain, is no surer than the first order.", "The middle third of the modes may mix unlike ones, so its mean frequency may be that of none of them.", "In our test, a finer set of wavevectors typically moved the Grüneisen parameter of a group of modes by under 0.1, but by up to 0.4, and its mean frequency by up to 6%.", "The listed modes are at the volume of 0 K, and their Grüneisen parameters are for pressure from all sides. A single mode's is less sure than a group's, above all at a low frequency.", "In a metal the axes are much less sure than their mean.", "Left out are defects, melting and other changes of phase, and any anharmonicity beyond the modes' shift with strain.", "A mean coefficient is over the directions, and at one temperature unless a range is named. The bulk moduli are Reuss's bound. Those at 0 and 300 K are the static lattice's at those temperatures' volumes, so they have only the softening that comes from swelling. The modes are grouped by frequency, and their Grüneisen parameters are weighted by heat capacity. Those, the thermal pressures and any compliances are at the volume of 0 K with zero-point motion, and the mean coefficient is the thermal pressure over three times the modulus there.", "Wavevectors q are in the reciprocal axes of the conventional cell.", "The remaining notes are on the crystal's structure and ground state.", "A real form can lie above another if it is made at high pressure or temperature. DFT can also misrank two forms, as r²SCAN puts rutile above anatase, and hcp Co above bcc."], "values": {"mean_linear_expansion_at_300_K_1e-6_per_K": 5.4, "expansion_by_axis_at_300_K_1e-6_per_K": {"a": 4.0, "b": 7.7, "c": 4.4}, "thermal_pressure_by_axis_at_300_K_MPa_per_K": {"a": 4.1, "b": 5.0, "c": 4.4}, "compliances_at_0_K_per_TPa": {"S11": 1.64, "S22": 2.22, "S33": 1.62, "S12": -0.41, "S13": -0.15, "S23": -0.41}, "mean_linear_expansion_by_temperature_1e-6_per_K": {"100 K": 1.2, "200 K": 3.7, "300 K": 5.4, "400 K": 6.4, "500 K": 7.0, "700 K": 7.6, "1000 K": 8.1, "1300 K": 8.3}, "mean_linear_expansion_from_300_to_1000_K_1e-6_per_K": 7.3, "fully_quasi_harmonic_expansion_at_300_K_1e-6_per_K": 5.5, "electrons_part_of_expansion_1e-6_per_K": 0.1, "mean_gruneisen_parameter_at_300_K": 1.44, "mean_frequency_by_third_of_the_modes_cm-1": {"lowest": 272, "middle": 484, "highest": 744}, "gruneisen_parameter_by_third_of_the_modes": {"lowest": 1.5, "middle": 1.4, "highest": 1.3}, "part_of_mean_expansion_by_third_of_the_modes_1e-6_per_K": {"lowest": 2.5, "middle": 1.8, "highest": 1.0}, "thermal_pressure_at_300_K_MPa_per_K": 4.5, "zero_point_swelling_percent_of_volume": 0.85, "volume_at_300_K_Å3_per_atom": 8.53, "density_at_300_K_g_per_cm3": 5.45, "static_bulk_modulus_GPa": 289, "bulk_modulus_at_0_K_GPa": 281, "bulk_modulus_at_300_K_GPa": 279, "heat_capacity_at_constant_pressure_at_300_K_J_per_K_mol_atoms": 16.2, "specific_heat_at_300_K_J_per_g_K": 0.579, "electrons_part_of_heat_capacity_J_per_K_mol_atoms": 0.3, "calculated_wavevectors": [{"at": "q = (0, 0, 1)", "percent_of_zone": 25.0, "modes_as_cm-1_and_gruneisen_parameter": [[140, 1.3], [149, 1.1], [169, 1.1], [171, 1.36], [240, 1.68], [248, 1.31], [281, 1.7], [298, 1.76], [346, 1.67], [505, 1.61], [512, 1.52], [537, 1.2], [548, 1.62], [562, 1.26], [566, 1.41], [580, 1.38], [617, 1.43], [734, 1.15], [837, 1.44], [854, 1.37], [904, 1.39]]}, {"at": "q = (0, 1/2, 1/2)", "percent_of_zone": 25.0, "modes_as_cm-1_and_gruneisen_parameter": [[266, 1.79], [284, 1.52], [284, 1.9], [287, 1.82], [292, 1.44], [307, 1.57], [310, 1.36], [327, 1.46], [347, 1.67], [469, 1.44], [500, 1.69], [502, 1.18], [574, 1.53], [602, 1.38], [605, 1.44], [628, 1.04], [628, 0.96], [729, 1.12], [844, 1.37], [850, 1.41], [884, 1.39]]}, {"at": "q = (1/2, 0, 1/2)", "percent_of_zone": 25.0, "modes_as_cm-1_and_gruneisen_parameter": [[266, 1.62], [279, 2.08], [290, 1.66], [291, 1.68], [292, 1.51], [305, 1.38], [333, 1.65], [333, 1.39], [344, 1.46], [527, 1.32], [557, 1.38], [557, 1.37], [560, 1.27], [562, 1.36], [573, 1.16], [575, 0.97], [752, 1.13], [779, 1.27], [805, 1.36], [847, 1.28], [913, 1.46]]}, {"at": "q = (1/2, 1/2, 0)", "percent_of_zone": 25.0, "modes_as_cm-1_and_gruneisen_parameter": [[290, 2.26], [295, 1.45], [310, 1.11], [311, 1.21], [316, 1.26], [320, 1.52], [322, 1.37], [343, 1.73], [346, 1.7], [515, 1.29], [552, 0.98], [570, 1.15], [593, 1.36], [598, 1.35], [605, 1.34], [615, 1.01], [734, 1.15], [765, 1.45], [793, 1.25], [826, 1.32], [908, 1.47]]}]}, "measured": ["Measured: density 5.35 g/cm³ (Cr3B4 type).", "Measured: density 5.43 g/cm³ (orthorhombic, theoretical density).", "Measured: density 5.44 g/cm³ (D7b, orthorhombic, calculated from the unit cell).", "Measured: heat capacity 119.01 J/(mol K) (298 K).", "Measured: volume 8.52 Å³/atom (diffraction).", "Measured: volume 8.62 Å³/atom (295 K, diffraction)."], "structure": {"cell": {"a": 2.968, "b": 3.025, "c": 13.153}, "sites": [["V", "2a", 0, 0, 0], ["V", "4j", 0.5, 0, 0.1875], ["B", "4i", 0, 0, 0.4344], ["B", "4j", 0.5, 0, 0.3633]], "relaxed_in": "r²SCAN", "starting_structure": "a calculated one from the Materials Project"}, "ground_state": {"method": "r²SCAN", "program": "dft", "energy_above_hull_meV_per_atom": 6, "magnetic_order": "none"}, "notes_on_the_results": {"notes": ["The wavevectors were chosen by the learned potentials PET-OMAD and PET-MAD, which give 5.9 and 6.4 × 10⁻⁶/K for the mean coefficient at 300 K, on structures that the potentials relaxed and DFT didn't. To judge by them, this set may miss the mean coefficient by 0.1 × 10⁻⁶/K, and an axis by 0.8.", "No mode at these wavevectors has a negative Grüneisen parameter.", "In DFT the crystal has no imaginary mode at the wavevectors that were calculated for these numbers, near the volume that zero-point motion gives it. The electrons are smeared by 0.25 eV, which can hide an instability that comes from states near the Fermi level. The crystal is stable throughout the zone in the learned potentials PET-OMAD, PET-MAD and PET-OMat, on structures that the potentials relaxed and DFT didn't.", "A separate calculation of its harmonic spectrum, by frozen waves, found no imaginary mode at its own wavevectors.", "The remaining notes are on the crystal's structure and ground state.", "The crystal lies 6 meV per atom above another structure of this formula, one from our own calculations in space group P-4m2."]}, "run_times": {"this_property": ["The learned potential PET-OMAD, relaxation, and quasi-harmonic phonons in supercells (7-atom unit cell): 3.0 min on 4 vCPUs (AMD EPYC).", "The learned potential PET-MAD, relaxation, and quasi-harmonic phonons in supercells (7-atom unit cell): 3.7 min on 4 vCPUs (AMD EPYC).", "The learned potential PET-OMat, relaxation, and quasi-harmonic phonons in supercells (7-atom unit cell): 3.0 min on 4 vCPUs (AMD EPYC).", "r²SCAN single point, 22 runs (7 atoms, 1,600 k-points): 12 to 57 s each on 4 vCPUs, summing to 12 min.", "r²SCAN single point, 156 runs (14 atoms, 216 k-points): 6 to 47 s each on 16 vCPUs, summing to 48 min.", "Together these used 14 vCPU-hours."]}}